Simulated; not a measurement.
{"formula": "Be2GeSiP4", "space_group": "I-4", "property": "doping limits", "method": {"name": "r²SCAN supercells of the charged native defects, at one k-point, corrected for their size, and set against HSE06's band edges", "program": "VASP 6.6.1, with our DFT code for the band edges and the permittivity, and pydefect 0.10.1 for the correction", "known_error": "Where two crystals' limits differed by 0.75 eV or more, the one with the lower value had reached the higher measured carrier density in 26 of 26 p-type pairs, mostly against three oxides, and 36 of 47 n-type ones, and in wide gaps the limits can be too hopeful by 0.7 eV or more."}, "notes": ["The limits are from vacancies of Be, Ge, Si and P; the vacancy of a whole SiP₄ ion; interstitial Be, Ge, Si and P; the antisites P on Be, P on Si, P on Ge, Be on P, Si on Be, Ge on Be, Be on Si, Be on Ge, Si on P, Ge on P and Ge on Si. Net charges are in brackets, with any spin. With its electrons paired, each is taken at its usual charges, or, if it has none, at growing charges of both signs, up to one that is too great for it, and beyond 4 only as far as its ions' full charges lead. Unpaired electrons are tried where one of those states has a level for them. A listed state needn't be the defect's stable one anywhere in the gap, and at a high charge may include carriers that the host traps beside it. No molecular ion was calculated as an interstitial. The supercell has 48 atoms, and its images lie 9.6 Å apart. There, at one mean-value k-point, away from Γ, VASP relaxed 102 defect structures with PBEsol, and then, with r²SCAN, each defect's best at each charge that it held. A relaxation stops, often at its first step in the second functional, once it is predicted to gain under 4 meV more in the first or 8 meV in the second, and that gain is counted. One that runs out of steps may have up to 50 meV left. The size correction (after Kumagai and Oba) uses a static permittivity of 10.2 to 10.6 by axis.", "A limit is the Fermi level at which the first of these native defects costs nothing, and says nothing of whether a dopant dissolves or is shallow."], "values": {"host_band_gap_eV": 1.58, "p_type_limit_above_valence_band_eV": -0.09, "n_type_limit_below_conduction_band_eV": -0.38, "growth_for_these_limits": "the best for each doping"}, "structure": {"cell": {"a": 5.152, "c": 10.293}, "sites": [["Be", "2a", 0, 0, 0], ["Be", "2c", 0, 0.5, 0.25], ["Ge", "2b", 0, 0, 0.5], ["Si", "2d", 0, 0.5, 0.75], ["P", "8g", 0.2306, 0.2437, 0.1274]], "relaxed_in": "r²SCAN", "starting_structure": "a calculated one from the Open Quantum Materials Database"}, "ground_state": {"method": "r²SCAN", "program": "our DFT code", "energy_above_hull_meV_per_atom": 0, "magnetic_order": "none"}, "notes_on_the_results": {"notes": ["Aligned by the mean electrostatic potential, HSE06's valence-band top lies 0.31 eV below r²SCAN's, and its conduction-band bottom 0.16 eV above r²SCAN's, whose gap is 1.11 eV with the supercell's settings. The chemical potentials are bounded by the crystal's competing phases, calculated in our DFT code with r²SCAN at 0 K. Any lower form of its own formula is ignored.", "p-type limit: −0.09 eV, counted from the valence-band top into the gap, and so inside the band. Only with the Fermi level there would Si on Be (2+) and Ge on Be (2+) cost nothing. By HSE06's edges that is too near the edge to tell whether p-type doping is hindered. This is in the growth that favours p-type doping most, with chemical potentials, counted from the elements at 0 K, of −0.23 eV for Be, −0.16 eV for Ge, −0.61 eV for Si and −0.49 eV for P, in equilibrium with solid BeGeP₂ from the Materials Project, solid BeSiP₂ from the Materials Project, solid Be₃P₂ (structure by analogy) and solid BeP₂ from the Materials Project. The limit depends on how stable solid Be₃P₂ really is, for which only a predicted structure was used.", "In that growth, with the Fermi level at the valence-band top, the formation energies, in the order in which the donors would pin it, are 0.18 eV for Si on Be (2+), 0.19 eV for Ge on Be (2+), 0.13 eV for P on Si (+), 0.14 eV for P on Ge (+), 0.82 eV for interstitial Be (2+), 1.63 eV for P on Be (3+), 2.95 eV for Be on P (3+), 2.00 eV for P on Be (2+, spin 1/2), 5.32 eV for interstitial Si (4+), 8.18 eV for the SiP₄ vacancy (6+), 4.12 eV for interstitial P (3+), 2.77 eV for Be on P (2+, spin 1/2), 7.09 eV for the SiP₄ vacancy (5+, spin 1/2), 10.12 eV for the SiP₄ vacancy (7+, spin 1/2), 4.37 eV for interstitial Si (3+, spin 1/2), 12.26 eV for the SiP₄ vacancy (8+), 1.62 eV for Ge on Be (+, spin 1/2), 6.97 eV for the SiP₄ vacancy (4+), 1.76 eV for the P vacancy (+), 3.67 eV for interstitial P (2+, spin 1/2), 1.86 eV for interstitial Be (+, spin 1/2), 3.84 eV for interstitial Si (2+), 3.90 eV for interstitial Ge (2+), 5.87 eV for the SiP₄ vacancy (3+, spin 1/2), 2.49 eV for Be on P (+), 5.00 eV for the SiP₄ vacancy (2+), 2.77 eV for P on Be (+), 3.73 eV for interstitial P (+), 4.87 eV for interstitial Ge (+, spin 1/2), 4.89 eV for interstitial Si (+, spin 1/2) and 5.03 eV for the SiP₄ vacancy (+, spin 1/2). Where a defect costs more at a greater charge, by these energies it never takes that charge with the Fermi level in the gap. Si on Be (2+) has 4 P at 2.25 Å, where Be had 4 P at 2.17 Å.", "n-type limit: −0.38 eV, counted from the conduction-band bottom into the gap, and so inside the band. Only with the Fermi level there would Be on Ge (2−) cost nothing. This is in the growth that favours n-type doping most, with chemical potentials, counted from the elements at 0 K, of −1.32 eV for Be, −0.05 eV for Ge, −0.50 eV for Si and 0.00 eV for P, in equilibrium with elemental P, solid BeGeP₂ from the Materials Project, solid BeSiP₂ from the Materials Project and solid GeP from the Materials Project.", "In that growth, with the Fermi level at the conduction-band bottom, the formation energies, in the order in which the acceptors would pin it, are 0.76 eV for Be on Ge (2−), 0.78 eV for Be on Si (2−), 0.90 eV for the Be vacancy (2−), 4.45 eV for the Ge vacancy (4−), 4.56 eV for the Si vacancy (4−), 3.61 eV for the Ge vacancy (3−, spin 1/2), 3.75 eV for the Si vacancy (3−, spin 1/2), 1.31 eV for Ge on P (−), 3.30 eV for the Ge vacancy (2−, spin 1), 1.71 eV for the Be vacancy (−, spin 1/2), 3.42 eV for the Si vacancy (2−, spin 1), 1.77 eV for Be on Si (−, spin 1/2), 1.86 eV for Si on P (−), 6.06 eV for Be on P (3−), 4.07 eV for the P vacancy (2−, spin 1/2), 6.26 eV for interstitial P (3−), 4.97 eV for Be on P (2−, spin 1/2), 5.02 eV for interstitial P (2−, spin 1/2), 2.96 eV for the P vacancy (−), 3.43 eV for the Ge vacancy (−, spin 3/2), 3.51 eV for the Si vacancy (−, spin 3/2), 3.74 eV for interstitial P (−) and 4.48 eV for Be on P (−, spin 1). Where a defect costs more at a greater charge, by these energies it never takes that charge with the Fermi level in the gap. Be on Ge (2−) has 4 P at 2.18 Å, where Ge had 4 P at 2.32 Å.", "The P vacancy (3+), the P vacancy (2+), interstitial Ge (4+), interstitial Ge (3+), Be on P (5+) and Be on P (4+) are left out, since each doesn't hold that charge here, and takes electrons from the valence band or from distant atoms. The P vacancy (3−), Ge on Si (2−) and Ge on Si (−) are left out, since each doesn't hold that charge here, and gives electrons to the conduction band or to distant atoms. Whether a defect holds a charge was tested only in PBEsol or r²SCAN, so a state that is left out might be held with the Fermi level between r²SCAN's band edge and HSE06's. Both limits lie beyond r²SCAN's own band edges, so such a state could pin the Fermi level sooner. A hole or an electron in a wide orbital that is made of a band's own states is taken to move with that band's edge from r²SCAN to HSE06. The formation energies above include that change, which is 0.62 eV for the SiP₄ vacancy (8+), 0.62 eV for the SiP₄ vacancy (4+), 0.31 eV for the SiP₄ vacancy (7+, spin 1/2), 0.31 eV for the SiP₄ vacancy (3+, spin 1/2), 0.62 eV for interstitial Si (4+), 0.31 eV for interstitial Si (3+, spin 1/2), 0.16 eV for Ge on Be (+, spin 1/2), 0.16 eV for the P vacancy (2−, spin 1/2), 0.31 eV for the Be vacancy (−, spin 1/2), 0.32 eV for interstitial P (3−), 0.16 eV for interstitial P (2−, spin 1/2) and 0.31 eV for Be on Si (−, spin 1/2).", "The remaining notes are on the crystal's structure and ground state.", "At its size, the gap in r²SCAN is typically 20 to 40% too narrow, by our tests, and can be under half the real one."]}, "run_times": {"this_property": ["Our DFT code, r²SCAN single point (8 atoms, 75 k-points): 7 s on 4 vCPUs (AMD EPYC).", "Our DFT code, HSE06 single point with band energies (8 atoms, 128 k-points, bands at 2 k-points): 36 s on 16 vCPUs (AMD EPYC).", "Our DFT code, r²SCAN single point with band energies (8 atoms, 128 k-points, bands at 4 k-points): 7 s on 4 vCPUs (AMD EPYC).", "Our DFT code, r²SCAN DFPT Γ-point phonons, permittivity and Born charges with their ground state (8 atoms, 128 k-points, 432-point k-mesh for the density and further k-points of its own for the field's response): 24 s on 16 vCPUs (AMD EPYC).", "pydefect, finite-size charge corrections, 161 runs: 2 to 4 s each on 4 vCPUs, summing to 6.5 min.", "Its runs, timed or not, include those on the perfect crystal, and any on an element, but not those behind its hull of competing phases."]}}